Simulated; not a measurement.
{"formula": "Sc2RuGe", "space_group": "P4/mmm", "property": "electric field gradients and quadrupole couplings", "method": {"name": "r²SCAN", "program": "dft", "known_error": "In our tests on 74 crystals, 83 quadrupole couplings of various elements lay typically 10% from the measured ones, and within 25% four times in five, though small ones can be far off."}, "notes": ["The gradients are for atoms at rest. Vzz is the tensor's principal value of largest size. A coupling is the size of eQVzz/h, for the isotope's tabulated quadrupole moment Q (Stone, IAEA, INDC(NDS)-0833, 2021)."], "caution": "Some of these results are doubtful; see the notes after them.", "values": {"sites": {"Sc": {"Vzz_1e21_V_per_m2": -0.34, "asymmetry": 0.0, "Vzz_axis": "along c (towards a neighbouring Sc)", "isotope": "45Sc", "quadrupole_coupling_size_MHz": 1.8, "highest_NQR_line_MHz": 0.385}, "Ru": {"Vzz_1e21_V_per_m2": 6.33, "asymmetry": 0.0, "isotope": "101Ru", "quadrupole_coupling_size_MHz": 70.4, "highest_NQR_line_MHz": 21.1}, "Ge": {"Vzz_1e21_V_per_m2": 0.25, "asymmetry": 0.0, "isotope": "73Ge", "quadrupole_coupling_size_MHz": 1.16, "highest_NQR_line_MHz": 0.194}}}, "structure": {"cell": {"a": 3.321, "c": 6.325}, "sites": [["Sc", "2g", 0, 0, 0.2377], ["Ru", "1c", 0.5, 0.5, 0], ["Ge", "1d", 0.5, 0.5, 0.5]], "relaxed_in": "r²SCAN", "starting_structure": "a calculated one from the Alexandria database"}, "ground_state": {"method": "r²SCAN", "program": "dft", "energy_above_hull_meV_per_atom": 88, "magnetic_order": "none"}, "notes_on_the_results": {"notes": ["At Ru and Ge, a coarser mesh of k-points may change the gradient by up to a quarter, or by 0.04 × 10²¹ V/m² where it is small."]}, "run_times": {"this_property": ["r²SCAN single point with electric field gradients (4 atoms, 13,824 k-points): 14 s on 16 vCPUs (AMD EPYC).", "r²SCAN single point with electric field gradients (4 atoms, 5,776 k-points): 25 s on 4 vCPUs (AMD EPYC).", "Together these used 5.4 vCPU-minutes."]}}